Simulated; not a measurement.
{"formula": "MnGeBr4", "space_group": "C2/m", "property": "magnetic ground state among collinear orders", "method": {"name": "r²SCAN+U+rVV10 (U = 1.7 eV on Mn)", "program": "dft", "known_error": "On oxides and halides with a U in our tests, it told rightly whether a magnet has a net moment or is an antiferromagnet in 158 of 184, missed measured ordered moments by 0.3 μB on average, and gave an order to 10 of 11 that really have none. Its competing phases and elements may have used any of our builds. Put on one zero, their energies agreed within 0.13 meV per atom in nine of ten, but about one magnetic run in fifty ended in another state."}, "notes": ["The moments are spins alone, and a site's is that within a sphere whose radius is about 0.4 of its atom's shortest bond.", "A label such as Br2 counts that element's sites, in the structure's order.", "In our tests on five chlorides and bromides, the gap in r²SCAN with a U was up to 1.5 eV too narrow."], "caution": "Some of these results are doubtful; see the notes after them.", "structure": {"cell": {"a": 12.746, "b": 3.916, "c": 6.866, "beta": 100.37}, "sites": [["Mn", "2a", 0, 0, 0], ["Ge", "2d", 0, 0.5, 0.5], ["Br", "4i", 0.1256, 0, 0.3621], ["Br", "4i", 0.3783, 0, 0.117]], "relaxed_in": "r²SCAN+U+rVV10 (U = 1.7 eV on Mn)", "starting_structure": "a calculated one from the Alexandria database"}, "values": {"magnetic_order": "antiferromagnetic", "kind_of_order_is_decided_in_this_method": true, "net_moment_μB_per_formula_unit": 0.0, "site_moments_μB": {"Mn": [4.57, -4.57], "Br2": [0.04, -0.04]}, "list_of_orders": [{"order": "the ground state's order (spins opposed in none of the Mn–Mn pairs at 3.92 Å, none at 6.67 Å and all at 6.87 Å)", "energy_meV_per_magnetic_atom": -0.7}, {"order": "spins opposed in none of the Mn–Mn pairs at 3.92 Å, all at 6.67 Å and all at 6.87 Å", "energy_meV_per_magnetic_atom": -0.6}, {"order": "spins opposed in none of the Mn–Mn pairs at 3.92 Å, all at 6.67 Å and none at 6.87 Å", "energy_meV_per_magnetic_atom": -0.2}, {"order": "parallel spins", "energy_meV_per_magnetic_atom": 0}, {"order": "spins opposed in all of the Mn–Mn pairs at 3.92 Å, half at 6.67 Å and none at 6.87 Å", "energy_meV_per_magnetic_atom": 0.6}]}, "ground_state": {"method": "r²SCAN+U+rVV10", "program": "dft", "energy_above_hull_meV_per_atom": 10}, "notes_on_the_results": {"notes": ["By their coarse meshes of k-points, the list's energies can be several meV off.", "Spins are parallel out to 6.67 Å, and opposed in all of the Mn–Mn pairs at 6.87 Å and in none at 7.83 Å. The spins form alternating (001) layers, 6.8 Å apart.", "This is the lowest state found from ten collinear starts. The list's distances and energies, per Mn, are from rougher runs with fewer k-points, on the structure relaxed from parallel spins. With the full k-points, and relaxed only where that promised a gain, this state lies 0.7 meV per Mn below parallel spins. Relaxing this order promised next to no gain, so its structure is the one to which the parallel start relaxed. The list leaves out further states, from +1.0 up."]}}